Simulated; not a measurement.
{"formula": "Ti2IrB2", "space_group": "P4/mbm", "property": "orbital make-up of the electronic states", "method": {"name": "r²SCAN, with Löwdin's projections of the states", "program": "our DFT code", "known_error": "In our tests on 61 crystals, our DFT code and VASP agreed within 0.05 eV on a centre and 1 point on a share nine times in ten, but another choice of orbitals often changes a share by 10 to 60% of itself, and typically moves a centre by 0.1 eV, or by 0.3 for an early metal's d and 0.7 for a metal's p."}, "notes": ["Our DFT code projects the states on free atoms' orbitals, made orthogonal by Löwdin's method, and our own script averages over energy, so counts and shares are approximate.", "A shell's centre is the mean energy of the middle 80% of its filled states, over all its element's atoms, and its marks are the means around their 10% and 90% points. Its count includes its share of the bonds, so a formally empty shell has one too.", "Energies are from the Fermi level, and states are counted down to −12 eV, or −17 for Ti 3d and B 2p. A shell may have gaps between its marks, so its centre is a mean and needn't be a level. Weight in a distant band can pull a mark far out, and the centre too.", "Densities of states are of both spins, and are converged to about 5%, except beside narrow peaks and in dips. Those at the Fermi level are averaged over about 0.1 eV, so beside a steep edge they take in its tail.", "The rest of the states lies in shells that aren't named, such as most elements' outer s, or in no orbital, as between the atoms. Most metals' empty p shells aren't projected on, so their neighbours' counts and shares take in part of that weight.", "These states are calculated without spin–orbit coupling, which would split Ir 5d."], "values": {"filled_shells": {"Ti 3d": {"electrons_per_atom": 2.8, "centre_eV": -2.87, "lower_mark_eV": -6.6, "upper_mark_eV": -0.6}, "Ir 5d": {"electrons_per_atom": 7.8, "centre_eV": -4.12, "lower_mark_eV": -6.3, "upper_mark_eV": -1.8}, "B 2p": {"electrons_per_atom": 2.7, "centre_eV": -4.02, "lower_mark_eV": -7.6, "upper_mark_eV": -1.6}}, "states_at_the_fermi_level_per_eV_per_atom": 0.42, "mean_states_per_eV_per_atom_in_ranges_from_the_fermi_level": {"−1.5 to 0 eV": 0.33, "−0.3 to 0 eV": 0.32, "0 to 0.3 eV": 0.52, "0 to 1.5 eV": 0.62}, "shares_at_the_fermi_level_percent": {"Ti 3d": 65, "Ir 5d": 18, "B 2p": 9, "the rest": 8}, "states_at_the_fermi_level_per_eV_per_atom_of_its_element": {"Ti 3d": 0.69, "Ir 5d": 0.38, "B 2p": 0.095}}, "structure": {"cell": {"a": 5.721, "c": 3.382}, "sites": [["Ti", "4g", 0.1746, 0.6746, 0], ["Ir", "2b", 0, 0, 0.5], ["B", "4h", 0.3874, 0.8874, 0.5]], "relaxed_in": "r²SCAN", "starting_structure": "a calculated one from the Alexandria database"}, "ground_state": {"method": "r²SCAN", "program": "our DFT code", "energy_above_hull_meV_per_atom": 28, "magnetic_order": "none"}, "notes_on_the_results": {"notes": ["Within 1.5 eV of the Fermi level the density of states, per eV and atom and averaged over about 0.1 eV, is highest (1.14) at +0.95 eV. It stays above half of that from +0.68 to +1.28 eV. Within 1.5 eV of the Fermi level it is lowest (0.24) at −0.30 eV."]}, "run_times": {"this_property": ["Our DFT code, r²SCAN single point with density of states (10 atoms, 396 k-points, 2,736-point k-mesh for the density of states): 10 s on 16 vCPUs (AMD EPYC)."]}}